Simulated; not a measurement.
{"formula": "AgIn12Ga6", "space_group": "R-3", "property": "electric field gradients and quadrupole couplings", "method": {"name": "r²SCAN", "program": "dft", "known_error": "In our tests on 74 crystals, 83 quadrupole couplings of various elements lay typically 10% from the measured ones, and within 25% four times in five, though small ones can be far off."}, "notes": ["The gradients are for atoms at rest. Vzz is the tensor's principal value of largest size. A coupling is the size of eQVzz/h, for the isotope's tabulated quadrupole moment Q (Stone, IAEA, INDC(NDS)-0833, 2021). A site's number counts its element's sites in the structure's order.", "Spin–orbit coupling is left out, which can move the gradients at and beside In. In our tests it moved some heavy elements' by next to nothing, and Bi's in Bi₂Se₃ by over half.", "At Ag, In1 and In2, a coarser mesh of k-points may change the gradient by up to a quarter, or by 0.04 × 10²¹ V/m² where it is small."], "caution": "Some of these results are doubtful; see the notes after them.", "structure": {"cell": {"a": 11.62, "c": 11.994}, "sites": [["Ag", "3a", 0, 0, 0], ["In", "18f", 0.0675, 0.4536, 0.6117], ["In", "18f", 0.0021, 0.8434, 0.2931], ["Ga", "18f", 0.0285, 0.2331, 0.4634]], "relaxed_in": "r²SCAN", "starting_structure": "a calculated one from the Alexandria database"}, "values": {"sites": {"Ag": {"Vzz_1e21_V_per_m2": 7.84, "asymmetry": 0.0}, "In1": {"Vzz_1e21_V_per_m2": 4.6, "asymmetry": 0.54, "isotope": "115In", "quadrupole_coupling_size_MHz": 85.9, "highest_NQR_line_MHz": 14.0}, "In2": {"Vzz_1e21_V_per_m2": -5.17, "asymmetry": 0.56, "isotope": "115In", "quadrupole_coupling_size_MHz": 96.5, "highest_NQR_line_MHz": 15.7}, "Ga": {"Vzz_1e21_V_per_m2": 1.95, "asymmetry": 0.72, "Vzz_axis": "at 78° to its shortest bond (to Ga)", "isotope": "69Ga", "quadrupole_coupling_size_MHz": 8.04, "highest_NQR_line_MHz": 4.36}}}, "ground_state": {"method": "r²SCAN", "program": "dft", "energy_above_hull_meV_per_atom": 71, "magnetic_order": "none"}, "notes_on_the_results": {"notes": ["At Ga, a coarser mesh of k-points changes the gradient by 8%.", "By Löwdin's projections, Ga's p orbital along the axis of Vzz holds 0.63 electrons, and the two across it 0.66 each on average. These counts move charge from anions to cations, so they compare only between sites with like neighbours, and to about 0.03 electron. In our tests an imbalance of under 0.2 electron followed the gradient poorly.", "The remaining notes are on the crystal's structure and ground state.", "The crystal's relaxation moved far from the starting structure.", "Started from a learned potential's guess instead, DFT relaxes the crystal into another form, with space group R-3 and 24.24 Å³ per atom, which is 13 meV per atom lower, and which the energy above the hull doesn't count."]}, "run_times": {"this_property": ["r²SCAN single point with electric field gradients, 2 runs (19 atoms): 20 s (250 k-points) and 48 s (432 k-points) on 16 vCPUs (Intel Xeon).", "r²SCAN single point (19 atoms, 196 k-points): 26 s on 16 vCPUs (Intel Xeon).", "Together these used 25 vCPU-minutes."]}}